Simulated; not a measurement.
{"formula": "Cu3Au", "space_group": "Pm-3m", "property": "lattice thermal conductivity", "of": {"temperature_K": 600}, "method": {"name": "the phonons' Boltzmann equation with three-phonon, four-phonon and isotope scattering but none by electrons, and wave-like tunnelling between branches, on forces from r²SCAN", "program": "The DFT code, phono3py 4.13 and FourPhonon 1.3, with our own scripts for the force constants", "known_error": "In our tests near 300 K, some in PBEsol, crystals that were too anharmonic for this method or had imaginary modes came out at 0.3 to 4 times the measured value."}, "notes": ["In r²SCAN the crystal has no gap, or one of under 0.1 eV. Heat that electrons carry, which is most of a good metal's, is left out, and so is their scattering of phonons. In our test, InAs, InSb and black phosphorus, whose calculated gaps are under 0.1 eV, came within 13% of their measured conductivities. Cu, TiC and θ-TaN came within 15% of the lattice's part in published calculations that have that scattering, but W was 4 times as high. Al was about 2 to 3.5 times as high as published even without it.", "The supercells' electrons are smeared by 0.2 eV, which weakens any anomaly that comes from the Fermi surface.", "Wavevectors q are in the reciprocal axes of the conventional cell.", "The values leave out spin–orbit coupling."], "caution": "Some of these results are doubtful; see the notes after them.", "values": {"conductivity_W_per_m_K": null}, "structure": {"cell": {"a": 3.734}, "sites": [["Cu", "3c", 0, 0.5, 0.5], ["Au", "1a", 0, 0, 0]], "relaxed_in": "r²SCAN", "starting_structure": "a measured one from the Crystallography Open Database"}, "ground_state": {"method": "r²SCAN", "program": "dft", "energy_above_hull_meV_per_atom": 0, "magnetic_order": "none"}, "notes_on_the_results": {"notes": ["The conductivity isn't settled, since at 600 K the calculated widths of its phonons are on average 8.0% of their frequencies, and we trust this perturbation theory only up to 8%. The fitted force constants give no imaginary phonon.", "The solution itself came to 1.72 W/(m K), as a mean over directions. That and the figures below may be far off, and count as no values. In our tests, crystals that were too anharmonic mostly came out at 0.4 to 0.9 times their measured conductivities, but CuI at 4 times. The force constants were fitted to the forces in 72 randomly displaced supercells, without the long-range forces of Born charges, which need a gap.", "The heat capacity is 3.15 MJ/(m³ K). In displacements as large as classical thermal motion's, the cubic forces are 28% of the harmonic ones. The strongest bonds set that figure, which says little of a loosely held atom. Over all the modes, most of which carry little heat, the phonons' widths are on average 8.0% of their frequencies. Four-phonon collisions make 18% of the scattering of those that carry the heat.", "Half of the heat is carried by phonons below 57 cm⁻¹, and nine tenths below 132, in a spectrum that reaches 230. Half is carried by free paths of over 6.4 nm, in modes that hold 1.3% of the heat capacity. Half is carried by phonons that are faster than 2.2 km/s, and half by those that live longer than 2.6 ps. These medians follow whichever modes still carry the heat, so more scattering can raise them.", "By frequency, in steps of 20 cm⁻¹ from zero, the shares of the heat are 7, 28, 17, 21, 13, 4, 2, 3 and 3%, with 3% above 180. By branch, counted from the lowest at each wavevector, the first 6 carry 24, 23, 39, 2, 2 and 4%, and the other 6 together 7%.", "These are the 8 modes with the largest shares of the heat on this mesh of 3,375 wavevectors, each with its number of equivalent wavevectors, its frequency, speed and lifetime, and their joint share: branch 3 at q = (1/15, 0, 0), ×6, 24 cm⁻¹, 4.0 km/s, 46 ps, 12.3%; branch 3 at q = (1/15, 1/15, 0), ×12, 37 cm⁻¹, 4.3 km/s, 8.0 ps, 4.2%; branch 3 at q = (2/15, 1/15, 0), ×24, 56 cm⁻¹, 4.0 km/s, 3.5 ps, 2.5%; branch 1 at q = (1/15, 1/15, 0), ×12, 14 cm⁻¹, 1.6 km/s, 33 ps, 2.4%; branch 3 at q = (2/15, 1/15, 1/15), ×24, 63 cm⁻¹, 4.0 km/s, 3.3 ps, 2.3%; branch 3 at q = (1/15, 1/15, 1/15), ×8, 46 cm⁻¹, 4.3 km/s, 6.9 ps, 2.2%; branch 1 at q = (2/15, 1/15, 0), ×24, 25 cm⁻¹, 2.4 km/s, 8.2 ps, 2.1%; branch 2 at q = (1/15, 0, 0), ×6, 15 cm⁻¹, 2.4 km/s, 17 ps, 1.7%. The modes nearest Γ also stand for the longer waves that the mesh misses, so their shares, and those of the lowest frequencies, depend on the mesh. The four-phonon rates are sampled at random, so the lifetime and share of a mode that is scattered mostly that way can be far off.", "It would be 22% higher without four-phonon scattering, the same with one isotope of each element, and the same by relaxation times. Tunnelling between modes gives 9% of it, or 0.16 W/(m K), which is left out of the shares of the heat above. Tunnelling isn't calculated again for any figure in grains, with one isotope or without four-phonon scattering. Our own correction for the longest sound waves, which phono3py's mesh samples poorly, gives 10% of the conductivity. In grains of 100 nm, whose walls scatter every phonon, it is 1.44 W/(m K), or 84% as much.", "At 600 K its phonons are strongly damped. Heat then also shifts their frequencies, which is left out, and can change the value by a third or more.", "A separate calculation of its harmonic spectrum, by frozen waves, found no imaginary mode at its own wavevectors."]}, "run_times": {"this_property": ["Drawing of randomly displaced supercells: 1 s on 4 vCPUs (AMD EPYC).", "r²SCAN single point, 70 runs: from 15 s (20 atoms, 60 k-points) to 84 s (32 atoms, 108 k-points) on 16 vCPUs, summing to 41 min.", "r²SCAN single point, 6 runs (16 atoms): from 44 s (4×4×4 k-mesh) to 58 s (84 k-points) on 4 vCPUs (AMD EPYC), summing to 5.3 min.", "phono3py and FourPhonon, phonon Boltzmann transport with three-phonon scattering and randomly sampled four-phonon processes, after a fit of force constants to given forces (4 atoms, 3,375 three-phonon q-points): 97 s on 16 vCPUs (AMD EPYC).", "Together these used 12 vCPU-hours."]}}